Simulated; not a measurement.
{"formula": "SrCdBi2", "space_group": "I4/mmm", "property": "plasma frequency and Fermi velocity", "method": {"name": "r²SCAN+rVV10", "program": "The DFT code and BoltzTraP2 26.3.1", "known_error": "In our tests on 28 metals, its plasma frequencies missed the measured ones by 13% in the median and were mostly too high, most of all in the magnets Fe and FeSn, at 1.7 and 2.6 times the measured."}, "caution": "Some of these results are doubtful; see the notes after them.", "structure": {"cell": {"a": 4.614, "c": 23.257}, "sites": [["Sr", "4e", 0, 0, 0.1143], ["Cd", "4d", 0, 0.5, 0.25], ["Bi", "4c", 0, 0.5, 0], ["Bi", "4e", 0, 0, 0.3347]], "relaxed_in": "r²SCAN+rVV10", "starting_structure": "a calculated one from the Materials Project"}, "values": {"plasma_frequency_eV": null, "rms_fermi_velocity_1e5_m_per_s": null, "resistivity_times_mean_free_path_1e-16_ohm_m2": null}, "ground_state": {"method": "r²SCAN+rVV10", "program": "dft", "energy_above_hull_meV_per_atom": 0, "magnetic_order": "none"}, "notes_on_the_results": {"notes": ["BoltzTraP2 interpolated the bands from 11760 irreducible k-points. The sums over the Fermi surface are at 300 K, without spin–orbit coupling. The plasma frequency is Drude's, unscreened. All electrons are taken to have one mean free path λ, which isn't calculated. Correlations that make electrons heavier are left out. The figures below failed a check, so they are only a guide, and aren't given as values.", "The plasma frequency is 5.04 eV in the ab plane and 0.96 along c, with a root mean square of 4.15. The root-mean-square velocity is 9.84 × 10⁵ m/s. On their own k-mesh, these sums have 0.21 states per eV and atom at the Fermi level.", "The resistivity times λ is 26.0 × 10⁻¹⁶ Ω m² in the ab plane and 159 along c, with a harmonic mean of 36.1.", "These figures aren't settled: between the two densest k-meshes that were used, the lowest, the middle and the highest plasma frequency differ by 0.09, 0.37 and 0.37 eV, and their root mean square by 7%."]}, "run_times": {"this_property": ["r²SCAN+rVV10 single point with band energies (8 atoms, 243 k-points, bands at 40 k-points): 17 s on 4 vCPUs (AMD EPYC).", "r²SCAN+rVV10 single point with band energies, 17 runs (8 atoms, 243 k-points): from 7 s (bands at 87 k-points) to 62 s (bands at 2,352 k-points) on 16 vCPUs (AMD EPYC), summing to 8.8 min.", "BoltzTraP2, band interpolation and Boltzmann transport, 5 runs (8 atoms, 5 bands): from 4 s (40 irreducible k-points) to 18 s (1,380 irreducible k-points) on 4 vCPUs (AMD EPYC), summing to 45 s.", "BoltzTraP2, band interpolation and Boltzmann transport, 2 runs (8 atoms, 5 bands): 67 s (3,675 irreducible k-points) and 14 min (11,760 irreducible k-points) on 32 vCPUs.", "Together these used 11 vCPU-hours."]}}